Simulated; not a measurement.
{"formula": "CoV(PO4)2", "space_group": "P2_1/m", "property": "band gap and magnetic moments under pressure", "method": {"name": "r²SCAN+U (U = 2.3 eV on Co and 1 eV on V), from cells of slightly less and more volume with the shape and atoms relaxed, at 0 K", "program": "dft", "known_error": "In our tests of r²SCAN on nine mostly stiff crystals without moments, the gap's dE/d ln V was on average 1.0 eV from the measured one and its dE/dP 7 meV per GPa, though a soft crystal's error per GPa can be many times that, and those tests say nothing of a magnet's slopes."}, "notes": ["The remaining notes are on the crystal's structure and ground state.", "In our tests on oxides, the gap in r²SCAN with a U missed measured ones by 0.5 eV on average, and was about as often too wide as too narrow.", "r²SCAN+U can choose the wrong magnetic order, or give one to a crystal that really has none."], "caution": "Some of these results are doubtful; see the notes after them.", "structure": {"cell": {"a": 4.81, "b": 5.842, "c": 9.783, "beta": 91.32}, "sites": [["Co", "2e", 0.0512, 0.25, 0.2701], ["V", "2e", 0.4714, 0.25, 0.7747], ["P", "2e", 0.5853, 0.25, 0.0935], ["P", "2e", 0.8843, 0.25, 0.5987], ["O", "2e", 0.1952, 0.25, 0.6406], ["O", "2e", 0.2766, 0.25, 0.1035], ["O", "2e", 0.6555, 0.25, 0.9361], ["O", "2e", 0.8503, 0.25, 0.4474], ["O", "4f", 0.2712, 0.5496, 0.3279], ["O", "4f", 0.2679, 0.5407, 0.8395]], "relaxed_in": "r²SCAN+U (U = 2.3 eV on Co and 1 eV on V)", "starting_structure": "a calculated one from the Materials Project"}, "values": {"gap_slope_with_pressure_meV_per_GPa": -11.9, "gap_slope_with_log_volume_eV": 0.71, "least_direct_gap_slope_with_log_volume_eV": null, "log_moment_slope_with_log_volume": 0.02, "hydrostatic_bulk_modulus_GPa": 59.1}, "ground_state": {"method": "r²SCAN+U", "program": "dft", "energy_above_hull_meV_per_atom": 48, "band_gap_eV": 1.04, "magnetic_order": "antiferromagnetic", "kind_of_order_is_decided_in_this_method": false}, "notes_on_the_results": {"notes": ["With 2% less and more volume (steps of 0.02 in ln V), and the shape and atoms relaxed, in the same magnetic order, the pressure changes by +1.23 and −1.14 GPa, which is a bulk modulus of 59.1 GPa. Each 1% of volume changes a by 0.30%, b by 0.45% and c by 0.25%, and the angles too.", "The r²SCAN+U gap changes by −10 meV when squeezed and by +18 meV when stretched, so dE/d ln V is 0.71 eV and dE/dP is −11.9 meV per GPa. The two sides differ, so that slope is rough.", "The least direct gap changes by −29 meV when squeezed and by +10 meV when stretched. Those make no single slope. The squeezed side alone gives a dE/d ln V of 1.45 eV and the stretched side 0.51, and neither counts as a result.", "The integral of the spin density's size, which is 0.35 μB per atom, changes by −0.04% when squeezed and by +0.04% when stretched, so d ln m/d ln V is 0.02.", "A slope of under 1 eV in the volume is within the method's error, so even its sign is unsure.", "The remaining notes are on the crystal's structure and ground state.", "The magnetic order is undecided, since the lowest states are too close to rank with confidence.", "The gap depends on the order: in r²SCAN+U and on the same k-points, another state, with a net moment of 2.0 μB per formula unit, has a gap that is 0.11 eV narrower."]}, "run_times": {"this_property": ["r²SCAN+U relaxation in a fixed cell, 7 runs (24 atoms, 144 k-points, spin-polarised): from 63 s (2 steps) to 3.9 min (5 steps) on 16 vCPUs, summing to 21 min.", "r²SCAN+U single point with band energies, 3 runs (24 atoms, 144 k-points, spin-polarised): from 46 s to 2.9 min (both of those: bands at 65 k-points) on 16 vCPUs, summing to 4.5 min.", "Together these used 6.7 vCPU-hours."]}}